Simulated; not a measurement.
{"formula": "Li3CuO3", "space_group": "P4_2/mnm", "property": "band gap under pressure", "method": {"name": "r²SCAN, from cells of slightly less and more volume with the shape and atoms relaxed, at 0 K", "program": "dft", "known_error": "In our tests of r²SCAN on nine mostly stiff crystals without moments, the gap's dE/d ln V was on average 1.0 eV from the measured one and its dE/dP 7 meV per GPa, though a soft crystal's error per GPa can be many times that."}, "notes": ["The remaining notes are on the crystal's structure and ground state.", "In our tests on oxides and fluorides of Cu or Ag that is beyond divalent, the gap in r²SCAN was typically 45 to 65% narrower than HSE06's, which may itself be too wide."], "caution": "Some of these results are doubtful; see the notes after them.", "structure": {"cell": {"a": 8.658, "c": 3.563}, "sites": [["Li", "4f", 0.167, 0.167, 0], ["Li", "8i", 0.1404, 0.603, 0], ["Cu", "4f", 0.3867, 0.3867, 0], ["O", "4g", 0.3985, 0.6015, 0], ["O", "8i", 0.1776, 0.3877, 0]], "relaxed_in": "r²SCAN", "starting_structure": "a calculated one from the Materials Project"}, "values": {"gap_slope_with_pressure_meV_per_GPa": 11.9, "gap_slope_with_log_volume_eV": -1.02, "least_direct_gap_slope_with_log_volume_eV": -0.23, "hydrostatic_bulk_modulus_GPa": 86.2}, "ground_state": {"method": "r²SCAN", "program": "dft", "energy_above_hull_meV_per_atom": 0, "band_gap_eV": 1.59, "magnetic_order": "none"}, "notes_on_the_results": {"notes": ["With 2% less and more volume (steps of 0.02 in ln V), and the shape and atoms relaxed, the pressure changes by +1.79 and −1.66 GPa, which is a bulk modulus of 86.2 GPa. Each 1% of volume changes a by 0.33% and c by 0.34%.", "The r²SCAN gap changes by +20 meV when squeezed and by −21 meV when stretched, so dE/d ln V is −1.02 eV and dE/dP is 11.9 meV per GPa.", "The least direct gap changes by +4 meV when squeezed and by −5 meV when stretched, so its dE/d ln V is −0.23 eV and its dE/dP is 2.7 meV per GPa.", "A slope of under 1 eV in the volume is within the method's error, so even its sign is unsure."]}, "run_times": {"this_property": ["r²SCAN relaxation in a fixed cell, 7 runs (28 atoms, 126 k-points): from 7 s (1 step) to 16 s (5 steps) on 16 vCPUs (AMD EPYC), summing to 84 s.", "r²SCAN single point with band energies, 3 runs (28 atoms, 32 k-points, bands at 35 k-points): 9 to 10 s each on 16 vCPUs (AMD EPYC), summing to 28 s.", "Together these used 30 vCPU-minutes."]}}